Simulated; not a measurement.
{"formula": "AgCSO3F3", "space_group": "R-3", "property": "lattice thermal conductivity", "of": {"temperature_K": 300}, "method": {"name": "the phonons' Boltzmann equation by relaxation times, with three-phonon and isotope scattering, and wave-like tunnelling between branches, on forces from r²SCAN+rVV10", "program": "The DFT code and phono3py 4.13, with our own scripts for the force constants", "known_error": "In our tests near 300 K, some in PBEsol, crystals that were too anharmonic for this method or had imaginary modes came out at 0.3 to 4 times the measured value."}, "notes": ["Wavevectors q are in the reciprocal axes of the conventional cell.", "The remaining notes are on the crystal's structure and ground state.", "r²SCAN+rVV10 puts Cu's and Ag's filled d levels too high, so such a compound's gap is typically 0.8 to 1.5 eV too narrow, and can close."], "caution": "Some of these results are doubtful; see the notes after them.", "structure": {"cell": {"a": 5.147, "c": 32.538}, "sites": [["Ag", "6c", 0, 0, 0.1654], ["C", "6c", 0, 0, 0.3831], ["S", "6c", 0, 0, 0.4399], ["O", "18f", 0.0072, 0.2784, 0.451], ["F", "18f", 0.0277, 0.2562, 0.6304]], "relaxed_in": "r²SCAN+rVV10", "starting_structure": "a measured one from the Crystallography Open Database"}, "values": {"conductivity_W_per_m_K": null}, "ground_state": {"method": "r²SCAN+rVV10", "program": "dft", "energy_above_hull_meV_per_atom": 127, "magnetic_order": "none"}, "notes_on_the_results": {"notes": ["The conductivity isn't settled, since the fitted force constants give imaginary phonons, among them one of 10i cm⁻¹ at q = (0, 1/2, 1) (in the Brillouin zone of R-3), with 62% of its kinetic energy on F and 22% on Ag, so the crystal may be unstable at 0 K in this method, though the error from the fit or the k-points can be as large in a soft mode.", "With the imaginary modes simply left out, phono3py gives 0.58 W/(m K) at 300 K, as a mean over directions, with principal values from 0.54 to 0.60. That is by relaxation times and tunnelling, and without four-phonon scattering. It may be far off, and counts as no value. In our test in DFT, five real crystals with modes of up to 110i cm⁻¹ came out at 0.3 to 1.9 times their measured conductivities.", "In its harmonic spectrum, by frozen waves, a mode at Γ or on the zone's boundary is too soft, beside the calculation's noise, to be sure of its frequency or that it's real.", "The remaining notes are on the crystal's structure and ground state.", "Its volume ends 6% smaller than in the measured structure from which it began. The calculation leaves out thermal and zero-point expansion."]}, "run_times": {"this_property": ["Drawing of randomly displaced supercells: 2 s on 4 vCPUs (AMD EPYC).", "r²SCAN+rVV10 single point, 80 runs: from 7 s (54 atoms, 6 k-points) to 21 s (90 atoms, 2×2×2 k-mesh) on 16 vCPUs (AMD EPYC), summing to 17 min.", "r²SCAN+rVV10 single point, 2 runs (54 atoms, 3 k-points): 17 to 19 s each on 4 vCPUs (AMD EPYC).", "r²SCAN DFPT permittivity and Born charges with their ground state (18 atoms, 49 k-points, further k-points of its own for the field's response): 13 s on 16 vCPUs (AMD EPYC).", "phono3py, harmonic phonons, after a fit of force constants to given forces (18 atoms, 441 q-points): 88 s on 16 vCPUs (Intel Xeon).", "phono3py, phonon Boltzmann transport by relaxation times with three-phonon scattering, after a fit of force constants to given forces (18 atoms, 441 q-points): 4.3 min on 16 vCPUs (Intel Xeon).", "Together these used 6.3 vCPU-hours."]}}